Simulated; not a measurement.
{"formula": "AuAlSn", "space_group": "C2/m", "property": "electric field gradients and quadrupole couplings", "method": {"name": "r²SCAN", "program": "dft", "known_error": "These runs use's own PAW data, which differ from the ground state's."}, "notes": ["The gradients are for atoms at rest. Vzz is the tensor's principal value of largest size. A coupling is the size of eQVzz/h, for the isotope's tabulated quadrupole moment Q (Stone, IAEA, INDC(NDS)-0833, 2021).", "Spin–orbit coupling is left out, which can move the gradients at and beside Au and Sn. In our tests it moved some heavy elements' by next to nothing, and Bi's in Bi₂Se₃ by over half.", "The remaining notes are on the crystal's structure and ground state.", "r²SCAN puts grey tin, the reference for Sn, about 0.1 eV per atom too far below white tin, the metal (against the real difference in Mehl et al., arXiv:2010.07168). So a metal's formation energy can be about 0.1 eV too high for each Sn atom, as our fit to measured intermetallics also finds, with a wide scatter. That changes its energy above the hull only where elemental Sn is a competing phase."], "caution": "Some of these results are doubtful; see the notes after them.", "values": {"sites": {"Au": {"Vzz_1e21_V_per_m2": -10.2, "asymmetry": 0.5, "Vzz_axis": "at 47° to its shortest bond (to Al)", "isotope": "197Au", "quadrupole_coupling_size_MHz": 135, "highest_NQR_line_MHz": 70.3}, "Al": {"Vzz_1e21_V_per_m2": -1.47, "asymmetry": 0.58, "isotope": "27Al", "quadrupole_coupling_size_MHz": 5.23, "highest_NQR_line_MHz": 1.48}, "Sn": {"Vzz_1e21_V_per_m2": -1.47, "asymmetry": 0.23}}}, "structure": {"cell": {"a": 6.727, "b": 5.457, "c": 6.975, "beta": 104.72}, "sites": [["Au", "4i", 0.1877, 0, 0.7826], ["Al", "4g", 0, 0.2538, 0], ["Sn", "4i", 0.2554, 0, 0.386]], "relaxed_in": "r²SCAN", "starting_structure": "a calculated one from the Alexandria database"}, "ground_state": {"method": "r²SCAN", "program": "dft", "energy_above_hull_meV_per_atom": 112, "magnetic_order": "none"}, "notes_on_the_results": {"notes": ["By Löwdin's projections in the DFT code, Au's d orbitals hold 9.55 electrons, and dxy + dx²−y² − (dxz + dyz)/2 − dz² is 0.00, with z along the axis of Vzz. These counts move charge from anions to cations, so they compare only between sites with like neighbours, and to about 0.03 electron. A positive imbalance makes Vzz more positive, but uneven p orbitals, which aren't counted, often outweigh it.", "The gradient at Au is less sure than the known error says. Those of linear gold(I) were 11 to 38% too small, and those of square-planar gold(III) up to 1.9 mm/s off, most of all where the measured one is near zero.", "At Al and Sn, a coarser mesh of k-points may change the gradient by up to a quarter, or by 0.04 × 10²¹ V/m² where it is small.", "The remaining notes are on the crystal's structure and ground state.", "Started from a learned potential's guess instead, DFT relaxes the crystal into another form, with space group C2/m and 21.05 Å³ per atom, which is 11 meV per atom lower, and which the energy above the hull doesn't count."]}, "run_times": {"this_property": ["r²SCAN single point with electric field gradients (6 atoms, 3,456 k-points): 2.5 min on 4 vCPUs (Intel Xeon).", "r²SCAN single point with electric field gradients on a coarser k-mesh as a check (6 atoms, 1,575 k-points): 73 s on 4 vCPUs (Intel Xeon).", "r²SCAN single point (6 atoms, 768 k-points): 73 s on 4 vCPUs (Intel Xeon).", "Together these used 20 vCPU-minutes."]}}